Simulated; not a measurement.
{"formula": "Ni7Ir", "space_group": "Fm-3m", "property": "electric field gradients and quadrupole couplings", "method": {"name": "r²SCAN", "program": "our DFT code", "known_error": "In our tests on 74 crystals, none a known magnet or with a U, 83 quadrupole couplings lay typically 10% from the measured ones, but small ones can be far off, and in four salts with nearly degenerate d orbitals Fe's Mössbauer splittings were mostly 1.6 to 3 times too large."}, "notes": ["The gradients are for atoms at rest. Vzz is the tensor's principal value of largest size. A coupling is the size of eQVzz/h, for the isotope's tabulated quadrupole moment Q (Stone, IAEA, INDC(NDS)-0833, 2021). A site's number counts its element's sites in the structure's order.", "Spin–orbit coupling is left out, which can move the gradients at and beside Ir. In our tests it moved some heavy elements' by next to nothing, and Bi's in Bi₂Se₃ by over half.", "The gradients are those of the magnetic state, whose order, uneven filling of the orbitals or slight distortion can give a site a gradient or an asymmetry that the structure's symmetry forbids. Where it makes a site's atoms differ, the largest is given. An NQR line leaves out the hyperfine field of that order, which would split it.", "The remaining notes are on the crystal's structure and ground state.", "r²SCAN can give a metal moments that are too large, or that the real one lacks, and can choose the wrong order."], "caution": "Some of these results are doubtful; see the notes after them.", "values": {"sites": {"Ni1": {"Vzz_1e21_V_per_m2": 0.0}, "Ni2": {"Vzz_1e21_V_per_m2": -1.88, "asymmetry": 0.36, "Vzz_axis": "along ⟨110⟩ (towards a neighbouring Ir)", "isotope": "61Ni", "quadrupole_coupling_size_MHz": 7.38, "highest_NQR_line_MHz": 3.77}, "Ir": {"Vzz_1e21_V_per_m2": 0.0}}}, "structure": {"cell": {"a": 7.093}, "sites": [["Ni", "4a", 0, 0, 0], ["Ni", "24d", 0, 0.25, 0.25], ["Ir", "4b", 0.5, 0.5, 0.5]], "relaxed_in": "r²SCAN", "starting_structure": "a calculated one from the Alexandria database"}, "ground_state": {"method": "r²SCAN", "program": "our DFT code", "energy_above_hull_meV_per_atom": 16, "magnetic_order": "ferromagnetic"}, "notes_on_the_results": {"notes": ["By Löwdin's projections, Ni2's d orbitals hold 8.77 electrons, and dxy + dx²−y² − (dxz + dyz)/2 − dz² is +0.04, with z along the axis of Vzz. These counts move charge from anions to cations, so they compare only between sites with like neighbours, and to about 0.03 electron. A positive imbalance makes Vzz more positive, but uneven p orbitals, which aren't counted, often outweigh it.", "The gradient at Ni2 is less sure than the known error says. In our repeats of gradients over 0.3 × 10²¹ V/m² that passed our other checks, our DFT code's and VASP's sizes differed by over a quarter at 17 of 48 sites of Ni and 12 of 44 of Ir, against 4% of all others."]}, "run_times": {"this_property": ["Our DFT code, r²SCAN single point with electric field gradients (8 atoms, 16×16×16 k-mesh, spin-polarised): 32 s on 16 vCPUs (AMD EPYC).", "Our DFT code, r²SCAN single point with electric field gradients (8 atoms, 13×13×13 k-mesh, spin-polarised): 68 s on 4 vCPUs (AMD EPYC).", "Our DFT code, r²SCAN single point (8 atoms, 1,024 k-points, spin-polarised): 26 s on 4 vCPUs (AMD EPYC).", "Together these used 15 vCPU-minutes."]}}